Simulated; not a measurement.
{"formula": "C13H11N3O", "space_group": "P-1", "property": "orbital make-up of the electronic states", "method": {"name": "r²SCAN+rVV10, with Löwdin's projections of the states", "program": "our DFT code", "known_error": "In our tests on 61 crystals, our DFT code and VASP agreed within 0.05 eV on a centre and 1 point on a share nine times in ten, but another choice of orbitals often changes a share by 10 to 60% of itself, and typically moves a centre by 0.1 eV, or by 0.3 for an early metal's d and 0.7 for a metal's p."}, "notes": ["Our DFT code projects the states on free atoms' orbitals, made orthogonal by Löwdin's method, and our own script averages over energy, so counts and shares are approximate.", "A shell's centre is the mean energy of the middle 80% of its filled states, over all its element's atoms, and its marks are the means around their 10% and 90% points. Its count includes its share of the bonds, so a formally empty shell has one too.", "What a shell has below the lowest energy that is counted, as in the 2s bands of N, O and F, is left out, so its count can be short.", "Energies are from the valence-band top, and states are counted down to −12 eV. A shell may have gaps between its marks, so its centre is a mean and needn't be a level. Weight in a distant band can pull a mark far out, and the centre too.", "The shares of the highest filled and the lowest empty state are means over any states that are degenerate with them. Those within 0.3 eV can differ, since a flatter band nearby can outweigh that state.", "The rest of the states lies in shells that aren't named, such as most elements' outer s, or in no orbital, as between the atoms.", "The remaining notes are on the crystal's structure and ground state.", "In a crystal of molecules, the gap in r²SCAN+rVV10 was typically 35 to 45% narrower than by G₀W₀ in our tests."], "values": {"filled_shells": {"C 2p": {"electrons_per_atom": 2.7, "centre_eV": -4.88, "lower_mark_eV": -9.5, "upper_mark_eV": -1.1}, "H 1s": {"electrons_per_atom": 0.7, "centre_eV": -5.31, "lower_mark_eV": -9.9, "upper_mark_eV": -2.8}, "O 2p": {"electrons_per_atom": 4.7, "centre_eV": -3.22, "lower_mark_eV": -7.0, "upper_mark_eV": -0.6}, "N 2p": {"electrons_per_atom": 3.6, "centre_eV": -4.05, "lower_mark_eV": -9.5, "upper_mark_eV": -0.6}}, "shares_within_0.3_eV_of_the_valence_band_top_percent": {"C 2p": 49, "N 2p": 28, "O 2p": 15, "H 1s": 3, "the rest": 6}, "shares_within_0.3_eV_of_the_conduction_band_bottom_percent": {"C 2p": 72, "N 2p": 20, "H 1s": 3, "the rest": 4}, "shares_of_the_highest_filled_state_percent": {"C 2p": 61, "O 2p": 18, "N 2p": 17, "H 1s": 2, "the rest": 2}, "shares_of_the_lowest_empty_state_percent": {"C 2p": 71, "N 2p": 19, "H 1s": 3, "the rest": 6}}, "structure": {"cell": {"a": 6.581, "b": 6.687, "c": 13.063, "alpha": 81.61, "beta": 84.72, "gamma": 66.98}, "sites": [["C", "2i", -0.0029, 0.3927, 0.3571], ["C", "2i", 0.0115, 0.1206, 0.1928], ["C", "2i", 0.0617, 0.2242, 0.009], ["C", "2i", 0.1145, 0.0203, 0.2937], ["C", "2i", 0.1124, 0.1489, 0.3699], ["C", "2i", 0.1479, 0.1251, 0.1049], ["C", "2i", 0.1725, 0.671, 1.0019], ["C", "2i", 0.2009, 0.2342, 0.9212], ["C", "2i", 0.2156, 0.7885, 0.8186], ["C", "2i", 0.2297, 0.7949, 0.311], ["C", "2i", 0.2287, 0.0393, 0.4588], ["C", "2i", 0.3354, 0.7034, 0.4035], ["C", "2i", 0.3807, 0.8005, 0.735], ["H", "2i", 0.0238, 0.4645, 0.279], ["H", "2i", 0.0554, 0.4638, 0.4124], ["H", "2i", 0.1817, 0.5569, 0.6298], ["H", "2i", 0.2371, 0.6942, 0.2517], ["H", "2i", 0.2354, 0.1337, 0.5187], ["H", "2i", 0.3257, 0.0494, 0.1123], ["H", "2i", 0.3319, 0.7909, 0.659], ["H", "2i", 0.3959, 0.959, 0.7318], ["H", "2i", 0.4231, 0.5273, 0.4198], ["H", "2i", 0.4656, 0.6049, 0.9175], ["H", "2i", 0.4573, 0.3272, 0.2486], ["O", "2i", 0.2651, 0.5658, 0.0829], ["N", "2i", 0.2956, 0.6927, 0.9128], ["N", "2i", 0.3173, 0.2435, 0.85], ["N", "2i", 0.3367, 0.8232, 0.4766]], "relaxed_in": "r²SCAN+rVV10", "starting_structure": "a measured one from the Crystallography Open Database"}, "ground_state": {"method": "r²SCAN+rVV10", "program": "our DFT code", "energy_above_hull_meV_per_atom": 202, "magnetic_order": "none"}, "run_times": {"this_property": ["Our DFT code, r²SCAN+rVV10 single point with density of states (56 atoms, 48 k-points, 405-point k-mesh for the density of states): 1.7 min on 16 vCPUs (AMD EPYC)."]}}